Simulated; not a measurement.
{"formula": "Au2AsTe", "space_group": "Cm", "property": "plasma frequency and Fermi velocity", "method": {"name": "r²SCAN+rVV10", "program": "The DFT code and BoltzTraP2 26.3.1", "known_error": "In our tests on 28 metals, its plasma frequencies missed the measured ones by 13% in the median and were mostly too high, most of all in the magnets Fe and FeSn, at 1.7 and 2.6 times the measured."}, "notes": ["BoltzTraP2 interpolated the bands from 617 irreducible k-points. The sums over the Fermi surface are at 300 K, without spin–orbit coupling. The plasma frequency is Drude's, unscreened. All electrons are taken to have one mean free path λ, which isn't calculated. Correlations that make electrons heavier are left out."], "structure": {"cell": {"a": 7.815, "b": 4.171, "c": 6.46, "beta": 116.73}, "sites": [["Au", "2a", 0, 0, 0], ["Au", "2a", 0.2796, 0, 0.7646], ["As", "2a", 0.606, 0, 0.5795], ["Te", "2a", 0.7108, 0, 0.2457]], "relaxed_in": "r²SCAN+rVV10", "starting_structure": "a calculated one from the Alexandria database"}, "values": {"plasma_frequency_eV": 4.23, "rms_fermi_velocity_1e5_m_per_s": 7.16, "resistivity_times_mean_free_path_1e-16_ohm_m2": 21.5, "lowest_plasma_frequency_eV": 2.01, "highest_plasma_frequency_eV": 5.61, "resistivity_times_mean_free_path_along_best_axis_1e-16_ohm_m2": 12.6, "resistivity_times_mean_free_path_along_worst_axis_1e-16_ohm_m2": 78.9}, "ground_state": {"method": "r²SCAN+rVV10", "program": "dft", "energy_above_hull_meV_per_atom": 87, "magnetic_order": "none"}, "notes_on_the_results": {"notes": ["The plasma frequency is 5.61 eV along b, 4.26 at 18° from [101] and 2.01 at 6° from [10−1], with a root mean square of 4.23. On their own k-mesh, these sums have 0.31 states per eV and atom at the Fermi level.", "The resistivity times λ is 12.6 × 10⁻¹⁶ Ω m² along b, 21.0 at 15° from [101] and 78.9 at 3° from [10−1], with a harmonic mean of 21.5."]}, "run_times": {"this_property": ["r²SCAN+rVV10 single point with band energies (4 atoms, 500 k-points, bands at 234 k-points): 36 s on 4 vCPUs (Intel Xeon).", "r²SCAN+rVV10 single point with band energies, 2 runs (4 atoms, 500 k-points): 11 s (bands at 617 k-points) and 14 s (bands at 320 k-points) on 16 vCPUs (AMD EPYC).", "BoltzTraP2, band interpolation and Boltzmann transport, 2 runs (4 atoms, 4 bands): 7 s (234 irreducible k-points) and 9 s (617 irreducible k-points) on 4 vCPUs (AMD EPYC).", "Together these used 10 vCPU-minutes."]}}